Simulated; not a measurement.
{"series": "GaSe-type GaInSe₂ (Se–Ga–In–Se from the bottom) on one layer, antiparallel, on a common lattice", "what_changes": "the lower layer", "about": "These values are gathered from the members' own records, and the series may have further members that aren't given here. A pair of members is compared in the methods that have both. The methods disagree on it if two put it in opposite orders, each by more than any stated margin, and it's otherwise too close to tell if one is within that margin. Signs are counted likewise. A percentage is null where the mean size is within the margin. Agreement between methods doesn't show that they're right.", "quantities": [{"quantity": "the size of the change in the potential's step between the two hollow stackings, in mV", "methods_and_checks": ["Plane-wave PAW DFT in VASP, for free-standing layers with static nuclei, each in its method's own structure. Any values in HSE06 or the RPA are instead single points on the r²SCAN+rVV10 structures. Each layer's type of structure is assumed, and it may never have been made in that form. r²SCAN+rVV10's steps are 10% off measured ones in bilayers and 20% in thicker stacks, for BN and dichalcogenides. It puts MoS₂'s above those of WS₂, MoSe₂ and WSe₂, where the one study of all four puts it lowest. Barriers, binding energies and gaps weren't checked against measurements, and the one wall's width that was is 51% too large. "], "members": [{"member": "GaSe-type GaInSe₂ (Se–Ga–In–Se from the bottom)", "note": "Its own record lists a doubt.", "r²SCAN+rVV10": 9.7, "LDA": 14.2, "HSE06-D3(BJ)": 6.7}, {"member": "SnSe₂", "r²SCAN+rVV10": 68.6, "LDA": 118.9, "HSE06-D3(BJ)": 57.3}, {"member": "ZrSe₂", "r²SCAN+rVV10": 79.2, "LDA": 137.4, "HSE06-D3(BJ)": 66.0}], "agreement": {"margin": 1.0, "all methods": {"on_each_member's_sign": {"agree": 3, "disagree": 0}, "on_each_pair's_order": {"agree": 3, "disagree": 0}}, "LDA against r²SCAN+rVV10": {"on_each_member's_sign": {"agree": 3, "disagree": 0}, "on_each_pair's_order": {"agree": 3, "disagree": 0}, "mean_difference": 37.7, "mean_absolute_difference_as_percent_of_the_mean_size": 71.7, "mean_absolute_difference_in_changes_between_members_as_percent_of_their_mean_size": 77.3}, "HSE06-D3(BJ) against r²SCAN+rVV10": {"on_each_member's_sign": {"agree": 3, "disagree": 0}, "on_each_pair's_order": {"agree": 3, "disagree": 0}, "mean_difference": -9.17, "mean_absolute_difference_as_percent_of_the_mean_size": 17.5, "mean_absolute_difference_in_changes_between_members_as_percent_of_their_mean_size": 14.7}}}, {"quantity": "the barrier to sliding out of the lower hollow, in meV per cell"}, {"quantity": "the binding energy, in meV/Å²"}, {"quantity": "the spacing in the lower hollow, in Å", "methods_and_checks": ["Plane-wave PAW DFT in VASP, for free-standing layers with static nuclei, each in its method's own structure. Any values in HSE06 or the RPA are instead single points on the r²SCAN+rVV10 structures. Each layer's type of structure is assumed, and it may never have been made in that form. r²SCAN+rVV10's steps are 10% off measured ones in bilayers and 20% in thicker stacks, for BN and dichalcogenides. It puts MoS₂'s above those of WS₂, MoSe₂ and WSe₂, where the one study of all four puts it lowest. Barriers, binding energies and gaps weren't checked against measurements, and the one wall's width that was is 51% too large. "], "members": [{"member": "GaSe-type GaInSe₂ (Se–Ga–In–Se from the bottom)", "note": "Its own record lists a doubt.", "r²SCAN+rVV10": 3.242, "LDA": 2.928}, {"member": "GaSe-type GaInSe₂ (Se–In–Ga–Se from the bottom)", "note": "Its own record lists a doubt.", "r²SCAN+rVV10": 3.192, "LDA": 2.907}, {"member": "SnSe₂", "r²SCAN+rVV10": 3.199, "LDA": 2.949}, {"member": "ZrSe₂", "r²SCAN+rVV10": 3.174, "LDA": 2.945}], "agreement": {"margin": 0.005, "all methods": {"on_each_member's_sign": {"agree": 4, "disagree": 0}, "on_each_pair's_order": {"agree": 2, "disagree": 4}}, "LDA against r²SCAN+rVV10": {"on_each_member's_sign": {"agree": 4, "disagree": 0}, "on_each_pair's_order": {"agree": 2, "disagree": 3, "too_close_to_tell": 1}, "mean_difference": -0.27, "mean_absolute_difference_as_percent_of_the_mean_size": 8.4, "mean_absolute_difference_in_changes_between_members_as_percent_of_their_mean_size": 137.4}}}, {"quantity": "the gap in the hollow that is lower in r²SCAN+rVV10, in eV", "methods_and_checks": ["Plane-wave PAW DFT in VASP, for free-standing layers with static nuclei, each in its method's own structure. Any values in HSE06 or the RPA are instead single points on the r²SCAN+rVV10 structures. Each layer's type of structure is assumed, and it may never have been made in that form. r²SCAN+rVV10's steps are 10% off measured ones in bilayers and 20% in thicker stacks, for BN and dichalcogenides. It puts MoS₂'s above those of WS₂, MoSe₂ and WSe₂, where the one study of all four puts it lowest. Barriers, binding energies and gaps weren't checked against measurements, and the one wall's width that was is 51% too large. "], "members": [{"member": "GaSe-type GaInSe₂ (Se–Ga–In–Se from the bottom)", "note": "Its own record lists a doubt.", "r²SCAN+rVV10": 1.486, "LDA": 1.065, "HSE06": 1.866}, {"member": "GaSe-type GaInSe₂ (Se–In–Ga–Se from the bottom)", "note": "Its own record lists a doubt.", "r²SCAN+rVV10": 1.473, "LDA": 1.025, "HSE06": 1.86}, {"member": "SnSe₂", "r²SCAN+rVV10": 0.762, "LDA": 0.482, "HSE06": 1.152}, {"member": "ZrSe₂", "r²SCAN+rVV10": 0.844, "LDA": 0.43, "HSE06": 1.228}], "agreement": {"margin": 0.02, "all methods": {"on_each_member's_sign": {"agree": 4, "disagree": 0}, "on_each_pair's_order": {"agree": 4, "disagree": 1, "too_close_to_tell": 1}}, "LDA against r²SCAN+rVV10": {"on_each_member's_sign": {"agree": 4, "disagree": 0}, "on_each_pair's_order": {"agree": 4, "disagree": 1, "too_close_to_tell": 1}, "mean_difference": -0.391, "mean_absolute_difference_as_percent_of_the_mean_size": 34.2, "mean_absolute_difference_in_changes_between_members_as_percent_of_their_mean_size": 18.2}, "HSE06 against r²SCAN+rVV10": {"on_each_member's_sign": {"agree": 4, "disagree": 0}, "on_each_pair's_order": {"agree": 5, "disagree": 0, "too_close_to_tell": 1}, "mean_difference": 0.385, "mean_absolute_difference_as_percent_of_the_mean_size": 33.8, "mean_absolute_difference_in_changes_between_members_as_percent_of_their_mean_size": 1.2}}}]}